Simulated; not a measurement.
{"formula": "GeSeS", "space_group": "Pmm2", "property": "lattice thermal conductivity", "of": {"temperature_K": 600}, "method": {"name": "the phonons' Boltzmann equation with three-phonon, four-phonon and isotope scattering, and wave-like tunnelling between branches, on forces from r²SCAN+rVV10", "program": "The DFT code, phono3py 4.13 and FourPhonon 1.3, with our own scripts for the force constants", "known_error": "In our test of r²SCAN+rVV10 near 300 K on 14 crystals of layers or chains, and none of molecules, it was typically a factor of 1.4 from the measured value, and mostly too high."}, "notes": ["Se and S are ordered here on sites with like surroundings, over which a real sample may mix them at random. The conductivity is the ordered model's. Scattering by disorder is left out, so the disordered alloy's may be several times lower, above all where it mixes unlike masses.", "The conductivity is a mean over directions, for the perfect lattice as it is at 0 K, whether or not that survives to this temperature.", "Across weak bonds the value is the least sure: in three layered crystals, other random supercells moved it by 11 to 24%, and the ratio of the best direction to the worst by up to 37%.", "The strongest bonds set the cubic forces' share, which says little of a loosely held atom.", "The carriers' medians are weighted by the heat that each mode carries, and that of the free path needn't be the product of the other two. These medians follow whichever modes still carry the heat, so more scattering can raise them.", "The carriers' speed along a direction is only its part that way, and the figures that name no direction are of the mean.", "Branches are counted from the lowest at each wavevector.", "The phonons' mesh has 5,733 wavevectors, and a listed mode's share of the heat is that of all its equivalent wavevectors together. The modes nearest Γ also stand for the longer waves that the mesh misses, so their shares, and those of the lowest frequencies, depend on the mesh. The four-phonon rates are sampled at random, so the lifetime and share of a mode that is scattered mostly that way can be far off.", "Tunnelling between branches is in the conductivity, and is left out of the shares of the heat and of the medians.", "The grains' walls are taken to scatter every phonon. The values by axis within one grain include tunnelling.", "Wavevectors q are in the reciprocal axes of the conventional cell."], "caution": "Some of these results are doubtful; see the notes after them.", "structure": {"cell": {"a": 3.516, "b": 3.622, "c": 5.722}, "sites": [["Ge", "1a", 0, 0, 0], ["Se", "1b", 0, 0.5, 0.265], ["S", "1c", 0.5, 0, 0.7539]], "relaxed_in": "r²SCAN+rVV10", "starting_structure": "a calculated one from the Alexandria database"}, "values": {"conductivity_W_per_m_K": 7.8, "conductivity_by_axis_W_per_m_K": {"a": 13, "b": 9.7, "c": 0.58}, "isotopically_pure_conductivity_W_per_m_K": 7.9, "conductivity_in_100_nm_grains_W_per_m_K": 6.1, "conductivity_by_axis_within_one_100_nm_grain_W_per_m_K": {"a": 10, "b": 7.5, "c": 0.4}, "frequency_below_which_heat_is_carried_in_100_nm_grains_cm-1": {"50%": 71, "90%": 140}, "percent_of_heat_by_the_lowest_three_branches_in_100_nm_grains": 78, "lattice_thermal_diffusivity_mm2_per_s": 4.7, "isochoric_heat_capacity_MJ_per_m3_K": 1.66, "heat_carriers": {"median_free_path_nm": 17, "median_speed_km_per_s": 3.6, "median_lifetime_ps": 4.8, "percent_of_heat_capacity_that_carries_half_the_heat": 5.4}, "heat_carriers_along_the_best_direction": {"median_speed_km_per_s": 3.8, "median_lifetime_ps": 4.6, "percent_of_heat_capacity_that_carries_half_the_heat": 3.1}, "heat_carriers_along_the_worst_direction": {"median_speed_km_per_s": 1.2, "median_lifetime_ps": 16, "percent_of_heat_capacity_that_carries_half_the_heat": 0.18}, "frequency_below_which_heat_is_carried_cm-1": {"50%": 59, "90%": 130}, "percent_of_heat_by_frequency_cm-1": {"0 to 40": 28, "40 to 60": 23, "60 to 80": 15, "80 to 100": 12, "100 to 120": 9, "120 to 140": 6, "140 to 160": 4, "over 160": 4}, "percent_of_heat_by_branch": {"1": 22, "2": 33, "3": 26, "4": 12, "5": 5, "6": 0, "7 to 9": 2}, "modes_that_carry_the_most_heat": [{"branch": 2, "at": "q = (1/21, 1/21, 1/13)", "equivalent_wavevectors": 8, "frequency_cm-1": 25, "speed_km_per_s": 4.9, "lifetime_ps": 34, "percent_of_heat": 1.3}, {"branch": 3, "at": "q = (1/21, 1/21, 1/13)", "equivalent_wavevectors": 8, "frequency_cm-1": 27, "speed_km_per_s": 5.3, "lifetime_ps": 29, "percent_of_heat": 1.3}, {"branch": 2, "at": "q = (1/21, 1/21, 0)", "equivalent_wavevectors": 4, "frequency_cm-1": 24, "speed_km_per_s": 5.2, "lifetime_ps": 42, "percent_of_heat": 1.0}, {"branch": 3, "at": "q = (0, 1/21, 0)", "equivalent_wavevectors": 2, "frequency_cm-1": 24, "speed_km_per_s": 5.3, "lifetime_ps": 65, "percent_of_heat": 0.9}, {"branch": 3, "at": "q = (1/21, 1/21, 0)", "equivalent_wavevectors": 4, "frequency_cm-1": 27, "speed_km_per_s": 5.5, "lifetime_ps": 33, "percent_of_heat": 0.9}, {"branch": 3, "at": "q = (0, 1/21, 1/13)", "equivalent_wavevectors": 4, "frequency_cm-1": 25, "speed_km_per_s": 4.9, "lifetime_ps": 41, "percent_of_heat": 0.9}, {"branch": 3, "at": "q = (1/21, 0, 1/13)", "equivalent_wavevectors": 4, "frequency_cm-1": 27, "speed_km_per_s": 5.4, "lifetime_ps": 33, "percent_of_heat": 0.8}, {"branch": 2, "at": "q = (2/21, 1/21, 1/13)", "equivalent_wavevectors": 8, "frequency_cm-1": 26, "speed_km_per_s": 4.8, "lifetime_ps": 23, "percent_of_heat": 0.7}], "heat_capacity_weighted_anharmonic_linewidth_percent_of_frequency": 2.2, "cubic_forces_at_classical_thermal_displacements_percent_of_harmonic": 23, "four_phonon_percent_of_heat_carrying_phonons_scattering": 18, "tunnelling_percent_of_conductivity": 1}, "ground_state": {"method": "r²SCAN+rVV10", "program": "dft", "energy_above_hull_meV_per_atom": 50, "magnetic_order": "none"}, "notes_on_the_results": {"notes": ["The force constants were fitted to the forces in 162 randomly displaced supercells, without the long-range forces of Born charges, which couldn't be calculated.", "The conductivity would be 29% higher without four-phonon scattering, and 9% lower in the relaxation-time approximation.", "Our own correction for the longest sound waves, which phono3py's mesh samples poorly, gives 3% of the conductivity.", "By the fitted force constants, the lowest optical mode at Γ is 80 cm⁻¹, moving the atoms mostly along a, with 57% of its kinetic energy on Se, 31% on Ge and 12% on S; and the lowest mode of the waves that double the cell, at q = (0, 0, 1/2), is 24 cm⁻¹, moving the atoms mostly along a, with 54% of its kinetic energy on Se, 32% on Ge and 14% on S. Under 40 cm⁻¹ the fit can be off by tens of cm⁻¹, and can hide a weak instability. A mode can be low because its atoms are heavy, so these shares needn't show which atom is held most loosely.", "A separate calculation of its harmonic spectrum, by frozen waves, found no imaginary mode at its own wavevectors.", "The remaining notes are on the crystal's structure and ground state.", "The crystal's relaxation began in space group P1 with 3 atoms in the primitive cell, and ended within 0.03 Å of the higher symmetry of space group Pmm2.", "In r²SCAN+rVV10, a gap as narrow as this crystal's is often half the real one, or less."]}, "run_times": {"this_property": ["Drawing of randomly displaced supercells: 1 s on 4 vCPUs (AMD EPYC).", "r²SCAN+rVV10 single point, 166 runs: from 8 s (24 atoms, 24 k-points) to 49 s (27 atoms, 36 k-points) on 16 vCPUs, summing to 45 min.", "phono3py and FourPhonon, phonon Boltzmann transport with three-phonon scattering and randomly sampled four-phonon processes, after a fit of force constants to given forces (3 atoms, 5,733 three-phonon q-points): 8.2 min on 16 vCPUs (AMD EPYC).", "Together these used 14 vCPU-hours."]}}